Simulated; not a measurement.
{"title": "Selective deposition: binding and first reactions of SiMe(NMe₂)₃ [tris(dimethylamino)(methyl)silane] on bare Cu(111)", "notation": "A star marks what is bound to the surface. Me is methyl and NMe₂ is dimethylamido.", "series": [{"series": "Selective deposition: SiMe(NMe₂)₃ [tris(dimethylamino)(methyl)silane] on each surface", "what_changes": "the surface"}, {"series": "Selective deposition: each inhibitor on bare Cu(111)", "what_changes": "the inhibitor"}], "method": {"slab": "The slab was cut from the bulk crystal, with 4 atomic layers. The lowest 2 are held at the bulk's places. For this record DFT relaxed all but the 32 held atoms of the slab's 64 (Cu₆₄), in a periodic cell of 10.07 by 10.07 Å at 120° (0.88 nm²) that is 27.5 Å high.", "dft": "Plane-wave PAW DFT, with a cutoff of 510 eV (around which the plane waves fade out), a 4×4 mesh of k-points shifted from Γ by 0.5 and 0.5 of a step, Gaussian smearing of 0.2 eV and a dipole correction. Each gas is one molecule in a box, at the same cutoff. Structures were converged on r²SCAN+rVV10's own forces, to 0.03 eV/Å unless a doubt says otherwise, by our optimiser, in which a learned potential only chooses the next point. Each energy is then a single point with a search for lower electronic states, magnetic ones included. The values in optB88-vdW, rev-vdW-DF2 and RPBE are such single points on r²SCAN+rVV10's structures, and not those methods' own minima or saddles. RPBE has no dispersion term, so can put a state that dispersion binds, as it does a large adsorbed molecule, far too high.", "search_for_poses": "Poses of the whole molecule were proposed by the learned potential PET-MAD-S 1.6.0 and another learned potential, from 240 starts and by brief heating. DFT relaxed 6 of the lowest. The bound state is the lowest that stayed whole, of those and of the reactions' own starts, and a lower one may exist.", "search_for_reactions": "The sorts of reaction were chosen by rule, from the molecule's groups and the face's sites. Each was searched with the potential PET-MAD (PET-MAD-S 1.6, learned from r²SCAN without spin), with D3(BJ) added, from many docked starts at a few sites of each kind and from the lowest poses, by climbing from half-made bonds and by driving them. DFT followed the likeliest paths of the likeliest sorts, going by their tops and by how firmly their products are held. A product is its own path's, and a lower one may lie at another site. A saddle has a negative curvature in DFT, and was followed down on both sides. No barrier was searched for between the gas, the bound state and a path's own start. A lower path, or another reaction altogether, may exist.", "warnings": "The optimiser's points go through the program's interface for dynamics, which can warn of a trajectory's energy whenever the search jumps to an unrelated structure. A real change of electronic state at a given structure shows against its single point, and is then listed as a doubt.", "states": "All of these are r²SCAN+rVV10's, unless a key names another method. An atom's number is its place in the cell, and a bonded neighbour is any atom within about 1.3 times the sum of the covalent radii, which at a saddle can be a mere contact. Energies count from the surface before the step, with any arriving gas far away. An imaginary wavenumber is from DFT's curvature along a direction that the optimiser's model gave, so its size is a lower limit. Where a molecule has no bound empty level, its LUMO is a state of its box. A d band's centre is taken from 10 eV below the Fermi level to 5 eV above. The dipole is the whole cell's, and is positive where its positive end is on top. Lists of vibrations hold the other atoms still, and so can give a smaller imaginary one. Positions are those of the molecule and the atoms that hold it, with the vacuum along +z."}, "known_errors": ["This method's transition states missed our check against measurements: r²SCAN+rVV10 put 18 of 19, mostly of small molecules on silicon and metals, lower against the gas than experiments do, and was off by 0.38 eV on average (76% of their mean size, or 3.7 decades in a rate at 250 °C), and rev-vdW-DF2 by 0.30 eV (59%). A second check judged r²SCAN+rVV10's mean errors by pass marks that we fixed beforehand. Its measurements are mostly of small molecules, and its desorptions mostly of weakly bound ones, near 200 K. The 55 free-energy barriers to desorption from metals were 22% off, mostly too high, which passes, but is no better than guessing one value for all (rev-vdW-DF2 was 30% off, mostly too low, and misses). Without Au and Ag r²SCAN+rVV10's error is 32%, which would miss. The 31 on bare oxides and graphite were 18% off, which passes (rev-vdW-DF2 was 29% off, and misses). The 20 prefactors of desorption were 1.5 decades off, mostly too high, which only just passes, but is no better than guessing one value for all. The 16 free-energy barriers to a first reaction on metals were 26% off, mostly too low, which misses (rev-vdW-DF2 was 26% off, mostly too low, and misses). The 14 free-energy barriers to a layer's decomposition on metals were 51% off, mostly too high, which misses, and is no better than guessing one value for all (rev-vdW-DF2 was 50% off, and misses). The worst was four times too high, in a perfect layer that left its fragments no free site, and 3 more layers gave no value. The 10 chances that a precursor reacts at a collision were 4.2 decades off, too high in 8, which misses, and is no better than guessing one value for all (rev-vdW-DF2 was 4.0 decades off, too high in 8, and misses). About half of those references are our estimates from the dose that saturates a face, whereas the calculation is for its best site. The 12 chances that H₂ or CH₄ reacts at a collision with a metal were 1.6 decades off, too high in 12, which passes (rev-vdW-DF2 was 1.0 decades off, too high in 10, and passes). The 43 full layers' densities were 27% off, which misses. On metals the outcome was right for 42 of 43 molecules that react on heating, and 18 of 27 that leave whole, which misses. Another 5 of its slowest cases hadn't ended. No rate was checked for a precursor of Mo, Ru or Hf, on a native oxide, or for any precursor on a layer.", "In r²SCAN+rVV10, 39 bound states moved by 0.02 eV on average (1% of the binding), and by 0.2 eV at most. The tops of 34 fastest reactions moved by 0.11 eV (11% of the barrier): four were lower by 0.1 to 0.5 eV, and three were higher, the worst by 0.8 and 1.2 eV. Once a slower reaction's top fell by 0.5 eV, which made it the fastest. Both searches share their potentials and their rules for sites, so they can miss the same path.", "Outside the rates, energies are electronic ones, extrapolated to no smearing, with no zero-point, thermal or entropy terms and no spin–orbit coupling. They hold for this slab and coverage, and the slab's size wasn't varied for this case.", "The face is one ideal slab, without steps, defects or impurities other than any that its description names, and it carries one such molecule in each cell.", "These are calculated steps on ideal slabs, and no forecast of whether or where a film grows, even where the methods agree. A rule that we built on such steps called 22 of 50 published cases of selective deposition rightly (44%), where always saying “no selectivity” gets 25."], "binding": {"value": {"quantity": "adsorption energy, which is negative where it binds. With its sign turned it's the barrier to desorption, if none lies in the way of adsorption", "eV": {"r²SCAN+rVV10": -1.0, "optB88-vdW": -0.79, "rev-vdW-DF2": -0.6, "RPBE": 1.43}, "agreement": "The slab's 3 methods with dispersion agree on the sign, and span 0.40 eV, or 40% of r²SCAN+rVV10's value. RPBE, without dispersion, has the opposite sign to r²SCAN+rVV10."}, "relaxed_poses_above_the_lowest_in_r²SCAN+rVV10_eV": "0.00, 0.00, 0.03, 0.04, 0.04, 0.07. These are the relaxations' own energies, before any search for a lower magnetic state.", "held_by": "no bond or hydrogen bond, going by distances", "shortest_distances_Å": {"its N to the face's Cu": 2.34}, "its_most_stretched_bond": "Si–N, by 4%", "states": {"the surface alone": {"bonded_neighbours_Å": {"Cu53": "9 Cu at 2.50 to 2.52", "Cu57": "9 Cu at 2.50 to 2.52"}, "bader_charges_e": {"Cu53": -0.03, "Cu57": -0.03}, "work_function_eV": 4.93, "d_band_centres_from_the_fermi_level_eV": {"Cu53": -2.64, "Cu57": -2.64}, "dipole_e_Å": 0.0}, "the free molecule": {"bonded_neighbours_Å": {"Si65": "N80 1.72, N89 1.72, N71 1.72, C66 1.87", "N71": "C72 1.45, C70 1.45, Si65 1.72", "N80": "C81 1.45, C79 1.45, Si65 1.72"}, "bader_charges_e": {"Si65": 3.15, "N71": -1.53, "N80": -1.53}, "homo_lumo_gap_eV": {"r²SCAN+rVV10": 4.65}}, "the bound molecule": {"bonded_neighbours_Å": {"Cu53": "9 Cu at 2.54 to 2.64", "Cu57": "9 Cu at 2.54 to 2.64", "Si65": "N89 1.73, N80 1.78, N71 1.78, C66 1.85", "N71": "C72 1.48, C70 1.48, Si65 1.78", "N80": "C81 1.47, C79 1.48, Si65 1.78"}, "bader_charges_e": {"Cu53": 0.11, "Cu57": 0.12, "Si65": 3.11, "N71": -1.44, "N80": -1.45, "sum over the atoms from the gas": 0.01}, "work_function_eV": 2.9, "dipole_e_Å": 0.99}}, "vibrations": {"method": "r²SCAN+rVV10, harmonic, with imaginary wavenumbers written as negative", "moving_atoms": "C7H21N3Si", "zero_point_energy_less_the_reactants_eV": 0.06, "wavenumbers_per_cm": [3140, 3138, 3119, 3102, 3085, 3079, 3077, 3070, 3010, 3009, 3001, 2998, 2987, 2975, 2953, 2946, 2945, 2943, 2941, 2929, 2926, 1523, 1502, 1500, 1498, 1483, 1483, 1478, 1474, 1471, 1471, 1461, 1459, 1448, 1444, 1440, 1438, 1432, 1418, 1415, 1409, 1311, 1278, 1243, 1240, 1177, 1164, 1163, 1158, 1124, 1119, 1112, 1102, 1099, 1087, 1041, 1035, 1011, 932, 917, 798, 786, 761, 660, 658, 580, 453, 439, 437, 416, 391, 380, 366, 351, 340, 306, 287, 273, 267, 255, 251, 240, 235, 209, 196, 185, 165, 153, 118, 97, 80, 70, 47, 36, 34, 21]}, "positions_Å": "Cu53 2.49 5.82 12.34; Cu57 5.04 5.82 12.35; Si65 3.77 5.26 15.51; C66 3.77 3.41 15.41; H67 4.67 2.98 15.82; H68 3.70 3.07 14.37; H69 2.91 2.99 15.94; C70 6.39 5.08 15.06; N71 5.22 5.90 14.68; C72 5.56 7.29 15.04; H73 7.29 5.51 14.61; H74 6.53 5.05 16.15; H75 6.29 4.06 14.67; H76 6.44 7.60 14.45; H77 5.82 7.39 16.10; H78 4.76 7.98 14.78; C79 1.15 5.04 15.07; N80 2.31 5.89 14.71; C81 1.93 7.27 15.06; H82 0.25 5.45 14.61; H83 1.28 4.03 14.69; H84 1.00 5.00 16.16; H85 2.72 7.98 14.81; H86 1.05 7.56 14.46; H87 1.66 7.36 16.12; C88 3.89 4.71 18.26; N89 3.79 5.69 17.19; C90 3.76 7.03 17.74; H91 3.04 4.80 18.95; H92 4.81 4.86 18.84; H93 3.91 3.69 17.87; H94 2.90 7.16 18.40; H95 4.67 7.22 18.34; H96 3.71 7.79 16.96"}, "reactions": [{"sort": "scission of one of its C–H bonds", "equation": "SiMe(NMe₂)₃ → C₇H₂₀N₃Si* + H*, by C–H scission", "reacting_bonds": {"where_the_path's_search_began": "at a C bonded to three H and one N, with the molecule's H brought to a Cu atom bonded to nine Cu, and its C to a Cu atom bonded to nine Cu", "bonds_to_break": ["C70–H73"], "pairs_that_the_search_drew_together": ["H73–Cu60", "C70–Cu59"]}, "outcome": "One saddle was found on the path.", "values": [{"quantity": "barrier, from the bound molecule to the highest saddle", "eV": {"r²SCAN+rVV10": 0.91, "optB88-vdW": 0.79, "rev-vdW-DF2": 0.74, "RPBE": 0.1}, "agreement": "The slab's 3 methods with dispersion span 0.17 eV, or 19% of r²SCAN+rVV10's value."}, {"quantity": "energy of the highest saddle, from the reactants apart", "eV": {"r²SCAN+rVV10": -0.1, "optB88-vdW": 0.01, "rev-vdW-DF2": 0.14, "RPBE": 1.53}, "agreement": "The slab's 3 methods with dispersion disagree on the sign, and span 0.24 eV, about a value near zero. RPBE, without dispersion, has the opposite sign to r²SCAN+rVV10."}, {"quantity": "reaction energy with all the products on the surface, from the reactants apart", "eV": {"r²SCAN+rVV10": -0.56, "optB88-vdW": -0.33, "rev-vdW-DF2": -0.19, "RPBE": 1.47}, "agreement": "The slab's 3 methods with dispersion agree on the sign, and span 0.37 eV, or 66% of r²SCAN+rVV10's value. RPBE, without dispersion, has the opposite sign to r²SCAN+rVV10."}], "states": [{"state": "the path's start", "is": "a minimum", "energy_eV": -0.95, "lengths_Å": {"C70–H73": 1.12, "H73–Cu60": 3.3, "C70–Cu59": 3.24}, "bonded_neighbours_Å": {"Cu59": "9 Cu at 2.51 to 2.53", "Cu60": "9 Cu at 2.50 to 2.53", "C70": "H75 1.09, H74 1.10, H73 1.12, N71 1.44", "H73": "C70 1.12"}, "bader_charges_e": {"Cu59": 0.0, "Cu60": -0.01, "C70": 0.4, "H73": -0.03, "sum over the atoms from the gas": 0.06}, "work_function_eV": 3.87, "dipole_e_Å": 0.52}, {"state": "the saddle", "is": "a saddle", "energy_eV": -0.1, "lengths_Å": {"C70–H73": 2.09, "H73–Cu60": 1.75, "C70–Cu59": 2.84}, "imaginary_wavenumber_per_cm": 67, "bonded_neighbours_Å": {"Cu59": "H73 1.69, 9 Cu at 2.51 to 2.57", "Cu60": "H73 1.75, 9 Cu at 2.50 to 2.54", "C70": "H75 1.08, H74 1.08, N71 1.32", "H73": "Cu59 1.69, Cu60 1.75, Cu64 1.76"}, "bader_charges_e": {"Cu59": 0.07, "Cu60": 0.05, "C70": 0.56, "H73": -0.28, "sum over the atoms from the gas": 0.13}, "work_function_eV": 2.79, "dipole_e_Å": 1.04, "other_bonds_since_the_reactants": "Cu64–H73 formed"}, {"state": "the path's end", "is": "a minimum", "energy_eV": -0.56, "lengths_Å": {"C70–H73": 3.82, "H73–Cu60": 1.73, "C70–Cu59": 3.15}, "bonded_neighbours_Å": {"Cu59": "H73 1.73, 9 Cu at 2.50 to 2.55", "Cu60": "H73 1.73, 9 Cu at 2.50 to 2.54", "C70": "H75 1.09, H74 1.09, N71 1.40, Cu54 2.11", "H73": "Cu59 1.73, Cu64 1.73, Cu60 1.73"}, "bader_charges_e": {"Cu59": 0.1, "Cu60": 0.07, "C70": 0.29, "H73": -0.32, "sum over the atoms from the gas": -0.32}, "work_function_eV": 3.51, "dipole_e_Å": 0.7, "other_bonds_since_the_reactants": "Cu54–C70, Cu59–H73 and Cu64–H73 formed"}], "vibrations_at_its_top": {"method": "r²SCAN+rVV10, harmonic, with imaginary wavenumbers written as negative", "moving_atoms": "C7H21N3Si", "zero_point_energy_less_the_reactants_eV": -0.14, "wavenumbers_per_cm": [3234, 3123, 3115, 3107, 3104, 3097, 3095, 3094, 3072, 3062, 2992, 2987, 2984, 2982, 2954, 2946, 2946, 2944, 2940, 2885, 1532, 1522, 1506, 1499, 1487, 1484, 1478, 1475, 1467, 1467, 1460, 1456, 1453, 1444, 1440, 1432, 1430, 1422, 1378, 1319, 1316, 1276, 1262, 1197, 1184, 1167, 1149, 1136, 1120, 1119, 1108, 1106, 1085, 1082, 1018, 1010, 971, 915, 811, 804, 795, 765, 723, 684, 648, 584, 557, 435, 419, 411, 377, 335, 323, 297, 292, 267, 261, 230, 225, 210, 204, 201, 194, 183, 152, 124, 116, 85, 81, 60, 58, 32, 24, 15, 8, -76]}, "positions_Å": {"the saddle": "Cu59 7.54 1.45 12.21; Cu60 6.28 3.65 12.17; Cu64 8.80 3.65 12.16; Si65 5.70 1.68 16.43; C66 6.03 -0.11 16.09; H67 7.01 -0.41 16.48; H68 6.01 -0.35 15.02; H69 5.28 -0.73 16.58; C70 8.01 2.03 14.95; N71 7.07 2.59 15.69; C72 7.08 4.05 15.77; H73 7.53 2.88 13.11; H74 8.92 2.58 14.73; H75 8.01 0.95 14.81; H76 6.51 4.46 14.92; H77 8.11 4.42 15.69; H78 6.64 4.38 16.71; C79 3.17 1.20 15.36; N80 4.16 2.13 15.87; C81 3.63 3.48 15.98; H82 2.34 1.07 16.07; H83 2.73 1.58 14.42; H84 3.61 0.23 15.13; H85 3.41 3.89 14.99; H86 2.70 3.48 16.56; H87 4.34 4.13 16.48; C88 7.10 2.32 18.76; N89 5.84 2.20 18.06; C90 4.70 2.22 18.96; H91 7.25 1.51 19.48; H92 7.15 3.27 19.32; H93 7.93 2.31 18.06; H94 4.76 1.41 19.70; H95 4.65 3.16 19.52; H96 3.77 2.10 18.40", "the path's end": "Cu54 6.30 -0.71 12.35; Cu59 7.55 1.47 12.17; Cu60 6.28 3.64 12.17; Cu64 8.81 3.64 12.19; Si65 4.71 -1.48 16.07; C66 5.60 -3.11 15.93; H67 6.63 -3.01 16.28; H68 5.62 -3.49 14.90; H69 5.11 -3.86 16.56; C70 6.76 -0.59 14.41; N71 5.69 -0.27 15.25; C72 5.34 1.13 15.29; H73 7.54 2.92 13.12; H74 7.56 0.14 14.46; H75 7.13 -1.60 14.56; H76 4.80 1.43 14.36; H77 6.23 1.75 15.34; H78 4.69 1.33 16.14; C79 2.46 -2.94 15.31; N80 3.11 -1.66 15.46; C81 2.16 -0.57 15.51; H82 1.79 -3.17 16.15; H83 1.83 -2.95 14.40; H84 3.18 -3.75 15.20; H85 1.57 -0.54 14.57; H86 1.43 -0.69 16.33; H87 2.65 0.39 15.62; C88 5.71 -0.22 18.36; N89 4.59 -0.83 17.66; C90 3.52 -1.21 18.56; H91 6.13 -0.89 19.12; H92 5.40 0.70 18.86; H93 6.50 0.03 17.66; H94 3.86 -1.90 19.34; H95 3.10 -0.33 19.06; H96 2.71 -1.69 18.00"}}, {"sort": "scission of its Si–NMe₂ bond", "equation": "SiMe(NMe₂)₃ → SiMe(NMe₂)₂* + NMe₂*", "reacting_bonds": {"where_the_path's_search_began": "over one Cu atom", "bonds_to_break": ["Si65–N80"], "pairs_that_the_search_drew_together": ["Si65–Cu64", "N80–Cu64"]}, "outcome": "One saddle was found on the path. The product has a lower form, which a learned potential found and DFT relaxed, and the way to it wasn't calculated. The reaction energy is that form's.", "doubts": ["Some of these results are doubtful; see the notes after them."], "values": [{"quantity": "barrier, from the bound molecule to the highest saddle", "eV": {"r²SCAN+rVV10": 1.49, "optB88-vdW": 1.58, "rev-vdW-DF2": 1.5, "RPBE": 1.92}, "agreement": "The slab's 3 methods with dispersion span 0.09 eV, or 6% of r²SCAN+rVV10's value."}, {"quantity": "energy of the highest saddle, from the reactants apart", "eV": {"r²SCAN+rVV10": 0.48, "optB88-vdW": 0.8, "rev-vdW-DF2": 0.9, "RPBE": 3.35}, "agreement": "The slab's 3 methods with dispersion agree on the sign, and span 0.42 eV, or 88% of r²SCAN+rVV10's value. RPBE, without dispersion, has the same sign as r²SCAN+rVV10."}, {"quantity": "reaction energy with all the products on the surface, from the reactants apart", "eV": {"r²SCAN+rVV10": -0.68, "optB88-vdW": -0.24, "rev-vdW-DF2": -0.13, "RPBE": 2.38}, "agreement": "The slab's 3 methods with dispersion agree on the sign, and span 0.55 eV, or 81% of r²SCAN+rVV10's value. RPBE, without dispersion, has the opposite sign to r²SCAN+rVV10."}], "states": [{"state": "the saddle", "is": "a saddle", "energy_eV": 0.48, "lengths_Å": {"Si65–N80": 2.22, "Si65–Cu64": 2.44, "N80–Cu64": 2.11}, "imaginary_wavenumber_per_cm": 153, "bonded_neighbours_Å": {"Cu64": "N80 2.11, Si65 2.44, 9 Cu at 2.49 to 2.78", "Si65": "N71 1.74, N89 1.90, N80 2.22, C66 1.89, Cu64 2.44", "N80": "C79 1.46, C81 1.46, Cu64 2.11, Si65 2.22"}, "bader_charges_e": {"Cu64": 0.04, "Si65": 2.53, "N80": -1.2, "sum over the atoms from the gas": -0.27}, "work_function_eV": 3.49, "dipole_e_Å": 0.71, "other_bonds_since_the_reactants": "Cu49–N89 formed"}, {"state": "the settled product", "bonded_neighbours_Å": {"Cu64": "N80 2.05, 9 Cu at 2.51 to 2.64", "Si65": "N71 1.74, N89 1.83, C66 1.89, Cu52 2.34", "N80": "C79 1.46, C81 1.46, Cu59 2.00, Cu64 2.05"}, "bader_charges_e": {"Cu64": 0.2, "Si65": 2.28, "N80": -1.1}, "work_function_eV": 3.49, "dipole_e_Å": 0.71}], "notes_on_the_results": {"doubts": ["In the saddle the molecule comes within 2.5 Å of its periodic image, so the values are those of a crowded layer."]}}], "rates": {"about": "Rates are by transition-state theory, from each named method's energies on r²SCAN+rVV10's structures, with a value for each temperature. The spread is the range of the methods' logarithms. rev-vdW-DF2 and optB88-vdW are close kin, so their agreement shows little. Gases are ideal, with their translation, rigid rotation, symmetry number and spin. Calculated vibrations are r²SCAN+rVV10's harmonic ones, of the whole molecule and of the surface's light atoms that it engages. A small imaginary one counts as real, and any under 50 cm⁻¹ is raised to that. Estimated vibrations come from a rule of ours, which turns a gas's rigid motions into soft vibrations and is fitted to calculated ones, so their prefactors are only typical ones. On 919 calculated states, most of them outside that fit, it misses the free energy's thermal part by 12% on average (about 13-fold in a rate at 280 °C), and by far more with bulky ligands, so it's shifted to match a like calculated state where there is one. Every site is taken to cover 0.2 nm², to match the calculated one, to ignore its neighbours and to trap each molecule that strikes it while it's empty. Desorption follows from that by detailed balance. “At once” marks a constant over kT/h, about 10¹³ s⁻¹, where this theory fails and no spread is given. A reaction's rate is how fast an unreacted site is converted for good, if that were its only reaction. A product can fall back until its by-product leaves, or until a further step uses it up, which is assumed to take a second. Only the time that a site spends unreacted is counted, so a rate can exceed that step's. An H atom that splits off an arriving molecule on a metal is assumed not to return. The rate includes the wait for a molecule, so it can't exceed the collisions, and methods that all reach that limit may still differ on the barrier. Tunnelling, other conformers and a weakly bound molecule's free gliding are left out, so the spread isn't the whole error. These are single steps on an ideal face, and not rates of growth.", "celsius": [150, 250, 350, 450], "gas_pressure_Pa": 10, "log10_collisions_with_a_site_per_second": [4.3, 4.2, 4.2, 4.2], "the_whole_molecule": {"vibrations": "calculated", "entropy_of_adsorption_J_per_mol_K_at_250_C_and_1_bar": -235, "desorption": {"log10_prefactor_per_second_at_250_C": 20.3, "arrhenius_activation_energy_eV_at_250_C": {"r²SCAN+rVV10": 0.91}, "log10_rate_constant_per_second": {"r²SCAN+rVV10": [9.4, 11.5, 12.9, "at once"], "rev-vdW-DF2": ["at once", "at once", "at once", "at once"], "optB88-vdW": [12.0, "at once", "at once", "at once"]}}, "log10_share_of_sites_taken_if_it_did_not_react": {"r²SCAN+rVV10": [-5.1, -7.3, -8.7, -9.7], "rev-vdW-DF2": [-9.9, -11.1, -11.9, -12.5], "optB88-vdW": [-7.7, -9.4, -10.5, -11.2], "spread": [4.8, 3.8, 3.2, 2.8]}}, "reactions": [{"equation": "SiMe(NMe₂)₃ → C₇H₂₀N₃Si* + H*, by C–H scission", "note": "By r²SCAN+rVV10 at 150 °C its H could return within a second, so its rate holds only if that H is carried off.", "vibrations": "calculated", "over_its_transition_state_from_the_bound_molecule": {"log10_prefactor_per_second_at_250_C": 14.6, "arrhenius_activation_energy_eV_at_250_C": {"r²SCAN+rVV10": 0.77, "rev-vdW-DF2": 0.61, "optB88-vdW": 0.66}, "log10_rate_constant_per_second": {"r²SCAN+rVV10": [5.4, 7.2, 8.4, 9.2], "rev-vdW-DF2": [7.4, 8.8, 9.7, 10.4], "optB88-vdW": [6.8, 8.3, 9.3, 10.0], "spread": [2.0, 1.6, 1.3, 1.2]}}, "log10_reverse_rate_constant_per_second": {"r²SCAN+rVV10": [7.0, 8.2, 9.0, 9.5], "rev-vdW-DF2": [8.6, 9.4, 10.0, 10.4], "optB88-vdW": [8.5, 9.4, 10.0, 10.4], "spread": [1.6, 1.2, 1.0, 0.9]}, "log10_chance_that_a_colliding_molecule_reacts_before_it_leaves": {"r²SCAN+rVV10": [-4.0, -4.4, -4.5, -4.6], "rev-vdW-DF2": [-6.8, -6.6, -6.4, -6.3], "optB88-vdW": [-5.2, -5.3, -5.4, -5.4], "spread": [2.8, 2.2, 1.9, 1.7]}, "log10_rate_per_site_per_second_if_it_were_the_only_reaction": {"r²SCAN+rVV10": [0.3, -0.1, -0.3, -0.5], "rev-vdW-DF2": [-2.5, -2.4, -2.2, -2.1], "optB88-vdW": [-0.9, -1.1, -1.2, -1.2], "spread": [2.8, 2.3, 1.9, 1.6]}}, {"equation": "SiMe(NMe₂)₃ → SiMe(NMe₂)₂* + NMe₂*", "note": "By r²SCAN+rVV10 at 250 °C its product mostly falls back, so its rate rests on the assumed further step, and would be higher if that is quicker, as when its parts move apart on the metal or one of them desorbs.", "vibrations": "calculated and estimated", "over_its_transition_state_from_the_bound_molecule": {"log10_prefactor_per_second_at_250_C": 14.6, "log10_rate_constant_per_second": {"r²SCAN+rVV10": [-2.2, 1.0, 3.2, 4.8], "rev-vdW-DF2": [-2.3, 0.9, 3.1, 4.7], "optB88-vdW": [-3.3, 0.1, 2.5, 4.1], "spread": [1.1, 0.9, 0.7, 0.7]}}, "log10_rate_per_site_per_second_if_it_were_the_only_reaction": {"r²SCAN+rVV10": [-7.3, -7.6, -8.7, -9.5], "rev-vdW-DF2": [-12.6, -12.8, -13.1, -13.3], "optB88-vdW": [-11.3, -11.8, -12.2, -12.5], "spread": [5.3, 5.2, 4.4, 3.8]}}]}, "run_times": ["placing of the adsorbate's starts, by geometry alone: 5 s on 4 vCPUs (AMD EPYC).", "relaxations with a learned potential, and not DFT, 2 runs (96 atoms): 2 to 35 s each on one shared H100.", "anneals by molecular dynamics, and relaxations with a learned potential, and not DFT, 3 runs (96 atoms): 34 to 72 s each on one shared H100.", "search for poses with the learned potential PET-MAD-S 1.6.0 and D3 (96 atoms): 1,262 s on 16 vCPUs (Intel Xeon).", "r²SCAN+rVV10 relaxation, with the learned potential PET-MAD choosing the steps, 9 runs (64 to 96 atoms): 88 to 1,543 s each on 16 vCPUs (AMD EPYC, Intel Xeon).", "r²SCAN+rVV10 single point, with a search for lower electronic states, 10 runs (64 to 96 atoms): 512 to 2,250 s each on 16 vCPUs (AMD EPYC, Intel Xeon).", "r²SCAN+rVV10 relaxation of a molecule in the DFT code, with the learned potential PET-MAD choosing the steps (32 atoms): 34 s on 16 vCPUs (AMD EPYC).", "r²SCAN+rVV10 single point of a molecule in the DFT code, with a search for lower electronic states (32 atoms): 33 s on 16 vCPUs (AMD EPYC).", "search for the step's paths with the learned potential PET-MAD and D3(BJ), 2 runs (96 atoms): 3,069 to 3,133 s each on 16 vCPUs (AMD EPYC, Intel Xeon).", "r²SCAN+rVV10 search for saddles and their ends in the DFT code, with the learned potential PET-MAD choosing the steps, 2 runs (96 atoms): 1,832 to 3,563 s each on 32 vCPUs (AMD EPYC).", "rev-vdW-DF2 single point of a molecule in the DFT code, with a search for lower electronic states (32 atoms): 28 s on 16 vCPUs (Intel Xeon).", "optB88-vdW single point of a molecule in the DFT code, with a search for lower electronic states (32 atoms): 20 s on 16 vCPUs (AMD EPYC).", "RPBE single point of a molecule in the DFT code, with a search for lower electronic states (32 atoms): 12 s on 16 vCPUs (AMD EPYC).", "rev-vdW-DF2 single point, with a search for lower electronic states, 3 runs (64 to 96 atoms): 217 to 618 s each on 16 vCPUs (AMD EPYC, Intel Xeon).", "optB88-vdW single point, with a search for lower electronic states, 3 runs (64 to 96 atoms): 224 to 917 s each on 16 vCPUs (AMD EPYC, Intel Xeon).", "RPBE single point, with a search for lower electronic states, 3 runs (64 to 96 atoms): 202 to 944 s each on 16 vCPUs (AMD EPYC, Intel Xeon).", "rev-vdW-DF2 single points on 3 structures in the DFT code, with a search for lower electronic states, 2 runs (96 atoms): 1,709 to 1,843 s each on 16 vCPUs (AMD EPYC, Intel Xeon).", "optB88-vdW single points on 3 structures in the DFT code, with a search for lower electronic states, 2 runs (96 atoms): 1,213 to 1,348 s each on 16 vCPUs (AMD EPYC).", "RPBE single points on 3 structures in the DFT code, with a search for lower electronic states, 2 runs (96 atoms): 1,013 to 3,580 s each on 16 vCPUs (AMD EPYC, Intel Xeon).", "r²SCAN+rVV10 force constants by finite differences in the DFT code, 10 runs (32 to 96 atoms): 1,031 to 13,226 s each on 16 vCPUs (AMD EPYC, Intel Xeon)."]}